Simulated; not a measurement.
{"subject": "InP with S on 3.7% of the P sites (7.3×10²⁰ cm⁻³)", "series": ["Dopants on 3.7% of the P sites of InP (7.3×10²⁰ cm⁻³)", "S on P in InP"], "host": {"name": "InP", "space_group": "F-43m", "conventional_vectors_ang": {"a": [5.886, 0.0, 0.0], "b": [0.0, 5.886, 0.0], "c": [0.0, 0.0, 5.886]}, "about": "Its lattice was relaxed beforehand in our DFT code, with r²SCAN+rVV10.", "conduction_edge_at": "Γ", "valence_edge_at": "Γ"}, "cell": {"about": "One neutral dopant in a periodic cell with the undoped lattice, so the dopants form an ordered array, all of them substitutional, with no pairs, clusters or compensating defects. It doesn't show whether so much can be dissolved, or how much of it would be active in a real sample. In particular, one neutral dopant can't form a negative DX centre by taking another's electron.", "formula": "In27P26S", "nearest_dopants_apart_ang": 12.5, "vectors_ang": [[0.0, 8.829, 8.829], [8.829, 0.0, 8.829], [8.829, 8.829, 0.0]]}, "structure": {"method": "r²SCAN in VASP 6.6.1 (our patched build), on a k-mesh of 3×3×3, through Γ, with our own optimiser. PBEsol first relaxed 6 starts with no symmetry in a cell of 64 atoms: the dopant on its site, with its neighbours moved out or in, with a bond broken in either of two ways, and shaken. r²SCAN then relaxed the lowest few there, each with the symmetry that it nearly had, and the best once more with no symmetry and a bond stretched. The lowest, and up to three others that might be lower at this concentration, were then relaxed in this cell. A form with less symmetry is taken only if it's lower by about 0.03 eV. In r²SCAN, a dopant whose valence differs from the replaced atom's began with a moment, and unless one is given lost it, or was lower without it. A hybrid's own relaxation, which wasn't run, might trap a carrier that this leaves free.", "site": "P site, beside 4 In", "point_group": "-43m", "keeps_the_site's_symmetry": true, "dopant's_move_ang": 0.0, "bonds_ang": ["In 2.625", "In 2.625", "In 2.625", "In 2.625"], "the_replaced_atom's_bonds_ang": ["In 2.549", "In 2.549", "In 2.549", "In 2.549"], "atoms_near_the_dopant_ang": ["S 0.000 0.000 0.000", "In -1.516 1.516 1.516", "In 1.516 -1.516 1.516", "In -1.516 -1.516 -1.516", "In 1.516 1.516 -1.516", "P 2.944 2.944 0.013", "P -2.944 -2.944 0.013", "P 2.944 0.013 2.944", "P -0.013 -2.944 2.944", "P -2.944 0.013 -2.944", "P -0.013 2.944 -2.944", "P 0.013 2.944 2.944", "P -2.944 -0.013 2.944", "P -2.944 2.944 -0.013", "P 0.013 -2.944 -2.944", "P 2.944 -0.013 -2.944", "P 2.944 -2.944 -0.013"]}, "lattice_strain": {"method": "r²SCAN in VASP 6.6.1 (our patched build): the doped cell's stress, less the undoped cell's and corrected for the plane waves' cutoff and the forces left on its atoms, over the host's stiffness. This is the strain that would free the cell, to first order, averaged over the dopant's orientations. It includes the free carriers' own effect. The bands below are at the undoped lattice, and the gap's further change is the undoped host's under this strain, in r²SCAN.", "known_error": "Against measured lattices, for 17 dopants in Si, Ge, diamond, GaAs, GaSb and two oxides, the median error in the strain over the dopants' density was 0.25 Å³, or 9%, with every sign right, which passed our check. In those oxides, Nb's in SrTiO₃ was 1% too large, and Sn's in In₂O₃ 37% too small. It has no layered host. ", "mean_linear_strain_percent": 0.217, "linear_strain_over_the_dopants'_density_ang3": 2.98, "gap's_further_change_eV": -0.038}, "bands": {"method": "Each method is a self-consistent run in VASP 6.6.1 (our patched build) on the structure above, with a Gaussian smearing of 0.08 eV and no spin–orbit coupling. Our own script unfolds its orbitals by projecting them on the host's Bloch states. A doped cell's band edge is where most of the weight of the host's edge state has gone, so the dopant's own states may lie in the gap beyond it. Where the dopant splits degenerate states, an edge or valley is the mean of those that fold onto one k-point of the cell. Changes are from the same cell with no dopant, and an edge's own shift is against the mean potential at the cores of the host's atoms beyond the dopant's neighbours. A share on an atom is that of the weight within all the atoms' spheres. Carriers count as free where over half of their orbital (or 35%, if that gives a whole number of them) lies on the host's few states nearest the edge, or nearly all on its nearest dozen, and the edge itself holds some. Two filled orbitals that share one such state evenly count as one. The plane waves reach 330 eV, with the PAW files In_d_GW, P_GW and S_GW. The undoped host's Fermi surface for that many carriers comes from fine k-meshes of its primitive cell, in the same method, at 0 K, and gives the rigid bands' values. The unfolded band's shift and slope at 4 pairs of k-points then give the values with the dopant, and those with the same carriers in a uniform background in its place. Those points lie away from the array's Bragg planes, on HSE06's surface for the nearest of 0.5, 1, 2 or 3 carriers in the cell. An ordered array also slows an orbital just by mixing in the host's states that it folds nearby, as a random alloy wouldn't. So the slope is divided by that which the same mixture of up to 14 of the nearest would have in the rigid bands. The Fermi level and the edges keep the array's repulsion between those states, except among nearly level ones, whose mean is taken. The optical mass is ne²/ε₀ωp², with ωp unscreened, so a measured plasma edge lies lower by about √ε∞. It has no enhancement by phonons. None of these functionals has the carriers' dynamical screening, which narrows a real doped crystal's gap, and only the hybrid has part of their exchange. The absorption edge is the lowest vertical transition that the carriers don't block, whether or not it's allowed, with no excitons or band tails. The band that holds no carriers is taken to shift as its edge does. The array folds host states near the conduction edge onto each other, and the dopant's self-consistent potential mixes them. The scattering potential is the root-mean-square matrix element between those that first become nearly level, about 0.83 eV from the edge and 0.62 Å⁻¹ apart, times the cell's volume. Where a second band is nearly level at the same wavevector, the mean includes the element with it too, which may be zero by symmetry. In the Born approximation the rate of scattering between them goes as its square. It isn't a mobility, and says nothing of scattering between other states. It's left out where the dopant mixes them strongly with further levels.", "known_error": "The masses missed our check against measured plasma energies: for 10 pairs of host and dopant, HSE06's median error was 32%, and the meta-GGAs' 19 to 34%. In HSE06, Mo in In₂O₃ got no mass, and counts as a miss. P in Ge was within 1%, Sn in In₂O₃ about 10% too light, C in GaAs 45% too heavy, and Nb in SrTiO₃ 65% too light. Two labs' masses for Al in ZnO themselves differ by a factor of 1.8. The rise of the absorption edge, or of the Fermi level over the valence edge, missed our check: for 10 donors in oxides and GaN, HSE06's was always above the measured one, by a median of 0.24 eV, or 82%, and the meta-GGAs' by 0.23 to 0.29 eV. It had the right order in 39 of the 41 pairs of one lab's samples that differ by over 0.05 eV. The gap's narrowing by carriers missed our check: for Si in β-Ga₂O₃ and Zn in GaAs, HSE06 gave only about 12% of that inferred from measurements, and the meta-GGAs about 5%. In our tests on F in ZnO and Al in Si, a cutoff of 620 eV with finer grids moved the meta-GGAs' change of gap, Fermi level and mass by at most 1%. For Al in 54 atoms of Si, a finer k-mesh moved HSE06's by 3%, 1% and under 1%. The array's shape matters. For 147 dopants in two shapes of cell, scaled to one concentration, r²SCAN's change of gap differed by a median of 0.012 eV (28% of it), and for one in ten by over 0.04 eV, or more than its own size. Between two shapes of cell, for 120 donors and acceptors in r²SCAN, the dopant's effect on the Fermi level differed by a median of 0.006 eV (2% of its depth), and for one in ten by over 0.04 eV (9%). Its effect on the mass differed by under 4% of the mass for nine in ten. ", "HSE06, a screened hybrid": {"k_mesh": "2×2×2, through Γ", "spin": "It was run without spin.", "outcome": "Each dopant gives 1 free electron to the host's conduction band, or 7.3×10²⁰ cm⁻³.", "undoped_gap_eV": 1.401, "gap_change_eV": -0.123, "conduction_edge": {"shift_eV": -0.193, "weight_kept_percent": 91, "on_the_dopant_percent": 3.5, "split_between": [{"shift_eV": -0.193, "weight_percent": 91}, {"shift_eV": 0.558, "weight_percent": 8}]}, "valence_edge": {"shift_eV": -0.07, "weight_kept_percent": 97, "on_the_dopant_percent": 1.1}, "free_electrons": {"with_the_dopant": {"fermi_level_above_the_conduction_edge_eV": 1.108, "fermi_level_above_the_valence_edge_eV": 2.386, "absorption_edge's_rise_eV": 1.067, "optical_mass_in_electron_masses": 0.277, "unscreened_plasma_energy_eV": 1.9}, "undoped_in_a_uniform_background": {"gap_change_eV": -0.043, "fermi_level_above_the_conduction_edge_eV": 1.02, "absorption_edge's_rise_eV": 1.059, "optical_mass_in_electron_masses": 0.269, "unscreened_plasma_energy_eV": 1.93}, "undoped_with_rigid_bands": {"fermi_level_above_the_conduction_edge_eV": 1.006, "absorption_edge's_rise_eV": 1.089, "optical_mass_in_electron_masses": 0.272, "unscreened_plasma_energy_eV": 1.92, "states_at_the_fermi_level_per_eV_cm3": 4.7e+21}}, "band_at_the_fermi_surface": {"slope_over_the_undoped_band's": 0.98, "at_each_pair_of_k_points": [0.95, 1.01, 0.98, 0.98], "with_only_the_seven_nearest_put_down_to_the_array": 0.98, "with_the_array's_own_slowing": 0.97, "weight_kept_percent": 94, "on_the_dopant_percent": 4.9, "mostly_in_its_shell": "s", "on_the_replaced_atom_when_undoped_percent": 1.5}, "scattering_potential_for_electrons_eV_ang3": 150.0, "notes": ["The dopant's effect on the Fermi level's depth is uncertain, as another method's note shows."]}, "r²SCAN, a meta-GGA": {"k_mesh": "6×6×6, through Γ", "spin": "It was run without spin.", "outcome": "Each dopant gives 1 free electron to the host's conduction band, or 7.3×10²⁰ cm⁻³.", "gap_change_eV": -0.079, "conduction_edge": {"shift_eV": -0.146, "weight_kept_percent": 92, "on_the_dopant_percent": 3.0, "split_between": [{"shift_eV": -0.146, "weight_percent": 92}, {"shift_eV": 0.552, "weight_percent": 7}]}, "valence_edge": {"shift_eV": -0.066, "weight_kept_percent": 97, "on_the_dopant_percent": 1.1}, "free_electrons": {"with_the_dopant": {"fermi_level_above_the_conduction_edge_eV": 1.019, "fermi_level_above_the_valence_edge_eV": 2.016, "absorption_edge's_rise_eV": 1.014, "optical_mass_in_electron_masses": 0.286, "unscreened_plasma_energy_eV": 1.87}, "undoped_in_a_uniform_background": {"gap_change_eV": -0.011, "fermi_level_above_the_conduction_edge_eV": 0.945, "absorption_edge's_rise_eV": 1.008, "optical_mass_in_electron_masses": 0.274, "unscreened_plasma_energy_eV": 1.91}, "undoped_with_rigid_bands": {"fermi_level_above_the_conduction_edge_eV": 0.949, "absorption_edge's_rise_eV": 1.023, "optical_mass_in_electron_masses": 0.275, "unscreened_plasma_energy_eV": 1.91, "states_at_the_fermi_level_per_eV_cm3": 4.5e+21}, "rigid_bands'_change_with_spin_orbit_coupling": {"fermi_level's_depth_eV": -0.002, "optical_mass_percent": 1}}, "band_at_the_fermi_surface": {"slope_over_the_undoped_band's": 0.96, "at_each_pair_of_k_points": [0.96, 0.93, 0.98, 0.97], "with_only_the_seven_nearest_put_down_to_the_array": 0.95, "with_the_array's_own_slowing": 0.93, "weight_kept_percent": 95, "on_the_dopant_percent": 4.4, "mostly_in_its_shell": "s", "on_the_replaced_atom_when_undoped_percent": 1.4}, "scattering_potential_for_electrons_eV_ang3": 130.0, "notes": ["The dopant's effect on the Fermi level's depth is uncertain. Against the uniform background it's +0.07 eV by the sampled k-points, but -0.00 eV by the two cells' own k-meshes, of a depth of 1.02 eV."]}, "TASK, a meta-GGA made for band gaps": {"k_mesh": "6×6×6, through Γ", "spin": "It was run without spin.", "outcome": "Each dopant gives 1 free electron to the host's conduction band, or 7.3×10²⁰ cm⁻³.", "gap_change_eV": -0.113, "conduction_edge": {"shift_eV": -0.181, "weight_kept_percent": 86, "on_the_dopant_percent": 4.4, "split_between": [{"shift_eV": -0.181, "weight_percent": 86}, {"shift_eV": 0.382, "weight_percent": 13}]}, "valence_edge": {"shift_eV": -0.069, "weight_kept_percent": 97, "on_the_dopant_percent": 1.1}, "free_electrons": {"with_the_dopant": {"fermi_level_above_the_conduction_edge_eV": 0.843, "fermi_level_above_the_valence_edge_eV": 2.544, "absorption_edge's_rise_eV": 0.802, "optical_mass_in_electron_masses": 0.295, "unscreened_plasma_energy_eV": 1.84}, "undoped_in_a_uniform_background": {"gap_change_eV": -0.026, "fermi_level_above_the_conduction_edge_eV": 0.76, "absorption_edge's_rise_eV": 0.806, "optical_mass_in_electron_masses": 0.286, "unscreened_plasma_energy_eV": 1.87}, "undoped_with_rigid_bands": {"fermi_level_above_the_conduction_edge_eV": 0.762, "absorption_edge's_rise_eV": 0.834, "optical_mass_in_electron_masses": 0.288, "unscreened_plasma_energy_eV": 1.87, "states_at_the_fermi_level_per_eV_cm3": 4.3e+21}}, "band_at_the_fermi_surface": {"slope_over_the_undoped_band's": 0.98, "at_each_pair_of_k_points": [0.93, 0.93, 1.04], "with_only_the_seven_nearest_put_down_to_the_array": 0.96, "with_the_array's_own_slowing": 0.93, "weight_kept_percent": 84, "on_the_dopant_percent": 6.2, "mostly_in_its_shell": "s", "on_the_replaced_atom_when_undoped_percent": 1.6}, "scattering_potential_for_electrons_eV_ang3": 140.0, "notes": ["At some of the sampled k-points the unfolded band isn't well defined, and the values rest on the others.", "The dopant's effect on the Fermi level's depth is uncertain. Against the uniform background it's +0.08 eV by the sampled k-points, but +0.02 eV by the two cells' own k-meshes, of a depth of 0.84 eV."]}, "LAK, a meta-GGA made for gaps and bonding": {"k_mesh": "6×6×6, through Γ", "spin": "It was run without spin.", "outcome": "Each dopant gives 1 free electron to the host's conduction band, or 7.3×10²⁰ cm⁻³.", "gap_change_eV": -0.099, "conduction_edge": {"shift_eV": -0.164, "weight_kept_percent": 89, "on_the_dopant_percent": 3.8, "split_between": [{"shift_eV": -0.164, "weight_percent": 89}, {"shift_eV": 0.461, "weight_percent": 10}]}, "valence_edge": {"shift_eV": -0.065, "weight_kept_percent": 97, "on_the_dopant_percent": 1.1}, "free_electrons": {"with_the_dopant": {"fermi_level_above_the_conduction_edge_eV": 0.93, "fermi_level_above_the_valence_edge_eV": 2.431, "absorption_edge's_rise_eV": 0.903, "optical_mass_in_electron_masses": 0.307, "unscreened_plasma_energy_eV": 1.81}, "undoped_in_a_uniform_background": {"gap_change_eV": -0.006, "fermi_level_above_the_conduction_edge_eV": 0.838, "absorption_edge's_rise_eV": 0.904, "optical_mass_in_electron_masses": 0.3, "unscreened_plasma_energy_eV": 1.83}, "undoped_with_rigid_bands": {"fermi_level_above_the_conduction_edge_eV": 0.84, "absorption_edge's_rise_eV": 0.911, "optical_mass_in_electron_masses": 0.3, "unscreened_plasma_energy_eV": 1.83, "states_at_the_fermi_level_per_eV_cm3": 5.9e+21}}, "band_at_the_fermi_surface": {"slope_over_the_undoped_band's": 0.98, "at_each_pair_of_k_points": [0.95, 1.0, 0.98, 0.97], "with_only_the_seven_nearest_put_down_to_the_array": 0.98, "with_the_array's_own_slowing": 0.97, "weight_kept_percent": 95, "on_the_dopant_percent": 4.6, "mostly_in_its_shell": "s", "on_the_replaced_atom_when_undoped_percent": 1.4}, "scattering_potential_for_electrons_eV_ang3": 140.0, "notes": ["The dopant's effect on the Fermi level's depth is uncertain. Against the uniform background it's +0.09 eV by the sampled k-points, but +0.01 eV by the two cells' own k-meshes, of a depth of 0.93 eV."]}, "agreement": "The methods agree on the number of free carriers. At the undoped lattice the gap narrows in HSE06, r²SCAN, TASK and LAK. Against the rigid bands', the optical mass changes by no more than 8% in HSE06, r²SCAN, TASK and LAK."}, "run_times": ["PBEsol relaxation of a doped cell in VASP, 6 runs (64 atoms): 194 to 522 s each on 8 vCPUs (AMD EPYC, Intel Xeon).", "r²SCAN relaxation of a doped cell in VASP, 2 runs (64 atoms): 819 to 3,147 s each on 32 vCPUs (AMD EPYC, Intel Xeon).", "r²SCAN relaxation of a doped cell in VASP (54 atoms): 761 s on 16 vCPUs (AMD EPYC).", "r²SCAN bands of the doped cell in VASP (54 atoms): 1,107 s on 32 vCPUs (AMD EPYC).", "r²SCAN stress of the doped cell in VASP (54 atoms): 1,359 s on 32 vCPUs (AMD EPYC).", "r²SCAN stress of the undoped cell in VASP (54 atoms): 1,468 s on 32 vCPUs (Intel Xeon).", "r²SCAN bands of the undoped cell in VASP (54 atoms): 1,043 s on 32 vCPUs (Intel Xeon).", "r²SCAN bands of the undoped cell with carriers in a uniform background in VASP (54 atoms): 1,734 s on 32 vCPUs (Intel Xeon).", "TASK bands of the doped cell in VASP (54 atoms): 672 s on 32 vCPUs (AMD EPYC).", "TASK bands of the undoped cell in VASP (54 atoms): 1,273 s on 32 vCPUs (AMD EPYC).", "TASK bands of the undoped cell with carriers in a uniform background in VASP (54 atoms): 776 s on 32 vCPUs (AMD EPYC).", "LAK bands of the doped cell in VASP (54 atoms): 1,221 s on 32 vCPUs (AMD EPYC).", "LAK bands of the undoped cell in VASP (54 atoms): 1,589 s on 32 vCPUs (AMD EPYC).", "LAK bands of the undoped cell with carriers in a uniform background in VASP (54 atoms): 1,309 s on 32 vCPUs (AMD EPYC).", "HSE06 bands of the doped cell in VASP (54 atoms): 6,873 s on 32 vCPUs (AMD EPYC).", "HSE06 bands of the undoped cell in VASP (54 atoms): 6,890 s on 32 vCPUs (AMD EPYC).", "HSE06 bands of the undoped cell with carriers in a uniform background in VASP (54 atoms): 5,776 s on 32 vCPUs (AMD EPYC)."]}